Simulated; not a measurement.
{"formula": "Co2Zn2B", "space_group": "P4/mbm", "property": "Bader charges", "method": {"name": "r²SCAN, with Bader's analysis of the density", "program": "our DFT code", "known_error": "In our tests on over 100 crystals, our DFT code's and VASP's mean charges of an element differed by 0.01 e in the median, and by about 0.3 e at most, in perchlorates, where our DFT code's match a calculation with all the electrons."}, "notes": ["A Bader charge is not an oxidation state: in a salt it's usually smaller, and in an alloy it also counts how the atoms share the space.", "Our own script averages the atoms' charges, and gives any maximum of the density on a bond between two like atoms of a non-metal or metalloid to those atoms.", "Electrons between the atoms, as in an electride, count as an atom's unless the density has a maximum there.", "The remaining notes are on the crystal's structure and ground state.", "r²SCAN puts the magnetic metals Cr, Fe and Co too low in energy beside many of their compounds, so one that has been made can seem unstable, most of all where that element is among its competing phases.", "r²SCAN can give a metal moments that are too large, or that the real one lacks, and can choose the wrong order."], "structure": {"cell": {"a": 5.226, "c": 4.035}, "sites": [["Co", "4g", 0.1537, 0.6537, 0], ["Zn", "4h", 0.3345, 0.8345, 0.5], ["B", "2a", 0, 0, 0]], "relaxed_in": "r²SCAN", "starting_structure": "a calculated one from the Alexandria database"}, "values": {"mean_charges_e": {"Co": -0.15, "Zn": 0.3, "B": -0.29}, "mean_basin_volumes_Å3": {"Co": 11.2, "Zn": 11.8, "B": 9.2}}, "ground_state": {"method": "r²SCAN", "program": "our DFT code", "energy_above_hull_meV_per_atom": 105, "magnetic_order": "antiferromagnetic"}, "run_times": {"this_property": ["Our DFT code, r²SCAN single point with Bader charges (20 atoms, 384 k-points, spin-polarised): 59 s on 16 vCPUs (Intel Xeon)."]}}